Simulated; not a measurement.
{"step": "Ge• + HCl → Ge–Cl + H", "site": "a dangling bond on Ge, backed by two Si and one Ge", "place": "0.5 Å into the Si₀.₅Ge₀.₅ from interface 2, relaxed Si₀.₅Ge₀.₅(001) under SiO₂", "stack": "SiO₂ on relaxed Si₀.₅Ge₀.₅(001)", "series": ["a molecule that passivates one dangling bond and frees an H atom (at H109, a dangling bond on Ge, backed by two Si and one Ge) in a stack of SiO₂ on relaxed Si₀.₅Ge₀.₅(001), by the molecule", "the step X• + HCl → X–Cl + H (X is the site's own atom), at the dangling bonds in a stack of SiO₂ on relaxed Si₀.₅Ge₀.₅(001)", "X• + HCl → X–Cl + H (X is the site's own atom), at the dangling bond that H109 leaves in a stack of SiO₂ on relaxed Si₀.₇₅Ge₀.₂₅(001), and in stacks of the same bonding, by the channel's share of Ge"], "model": "The clean cell has 212 atoms and is 11.1 × 11.1 Å in the plane. It repeats 18 Å of Si₀.₅Ge₀.₅ and 12 Å of amorphous SiO₂, with no vacuum. In the plane the Si₀.₅Ge₀.₅ has r²SCAN's lattice constant (a = 5.550 Å). The alloy is ordered, but its atoms that bond to the film's anions are all Si, and those that bear H are Ge. Its band edges are those of a 16-atom cell, which in r²SCAN lay within 0.06 eV (about 10% of the gap) of the mean of six random 64-atom ones. The film is one small, fully bonded network of about 2.2 g/cm³, which stands in for the glass. The channel's atoms with one, two and three bonds to O number 5, 2 and 1 at interface 1, and 4, 3 and 2 at interface 2. The cell is one of 48 networks that were annealed by switching bonds under a model of springs, with four H atoms on chosen sorts of site. The learned potential PET-MAD relaxed the lowest, and r²SCAN chose among eight for a low energy, a clean gap, a small field in the channel and a usual density. The cell was aged until 47 anneals and pushes with PET-MAD proposed nothing that r²SCAN put 0.01 eV lower. r²SCAN then relaxed its atoms and its period. A real interface has many local structures, and this is only one.", "method": "Plane-wave PAW DFT in our DFT code, with waves that fade out about a cutoff of 510 eV and end at 561, the one k-point (¼, ¼, ¼) and 0.01 eV of Gaussian smearing. A model of springs sketched routes for this step, with its possible partners and the sides from which they meet. A learned potential followed those, and proposed 4 routes. The meta-GGA r²SCAN took a single point at each one's top, and relaxed the ends of the lowest 2, with all atoms free in a fixed lattice. It ran a climbing-image nudged elastic band of five inner images on 2 of them, and the one with about the lowest top is given, with a preference for the named bonds and for low ends. The screened hybrid HSE06 then relaxed that route's ends and band again. The values in the double range-separated hybrid HISS and the long-range corrected hybrid LC-ωPBE are single points on HSE06's structures. The values in r²SCAN+rVV10 and the GGA RPBE are single points on r²SCAN's structures. The periodic images of each stage's fitted dipole are removed by this study's own model of layered dielectrics. Every functional's start, top and end were solved with a search for lower electronic states. This is one step at one site of one model, and another mechanism can be lower. The energies have no vibrations, tunnelling or temperature.", "known_errors": "Against 10 measured activation energies of H₂'s reaction with dangling bonds and of the H's loss, with zero-point terms, HSE06 was 0.35 eV off on average (16% of their size). That missed our marks, but beat predicting no change between like cases. The others' mean misses were: HISS 0.36 eV (17%), r²SCAN 0.39 eV (18%). At the Si and Ge of a channel, its barriers counted from H₂ in the gas were on average 0.33 eV too low (21%), and its energies to free an H atom 0.48 eV too high (18%). Some of the measured barriers count from H₂ dissolved in the oxide, which could move that first error by 0.1 eV (6%) either way. Those are all in Si, SiGe, SiC or SiO₂, and no other material's, passivant's or step's energy was checked. In 162 cases drawn at random, a wider search from another seed found a top over 0.1 eV lower in r²SCAN for 11, by up to 1.05 eV (65% of its barrier). In 124 cases, VASP's r²SCAN barrier on the same structures differed by 0.01 eV on average (0.9%). A site alone was relaxed once from the clean stack's structure, with no search for lower forms. ", "notes": ["In HSE06 and r²SCAN the H that is given off ends bonded to Si7, and not as a free atom."], "conventions": "The reaction energy is the end's less the start's. Each is this route's own local minimum, with the reactants or the products side by side, and their lowest form can lie well under it. Atoms keep their numbers in the clean stack, but for added ones and the site's own H, which follow those, and z runs across the layers. Each near atom is given in one periodic image, so a bond may cross the cell's edge. An IAO charge is an atom's charge in our DFT code's intrinsic atomic orbitals.", "bonds_in_HSE06": {"broken": ["Si7–Si15", "Cl213–H214"], "formed": ["Ge3–Cl213", "Si7–H214"]}, "barrier_eV": {"HSE06": 0.62, "HISS": 0.82, "LC-ωPBE": 1.11, "r²SCAN": 0.5, "r²SCAN+rVV10": 0.49, "RPBE": 0.36}, "reverse_barrier_eV": {"HSE06": 1.24, "HISS": 1.44, "LC-ωPBE": 1.69, "r²SCAN": 1.2, "r²SCAN+rVV10": 1.19, "RPBE": 1.09}, "reaction_energy_eV": {"HSE06": -0.62, "HISS": -0.62, "LC-ωPBE": -0.58, "r²SCAN": -0.69, "r²SCAN+rVV10": -0.7, "RPBE": -0.73}, "eV over the neutral dangling bond alone and HCl in the gas": {"start": {"HSE06": 0.81, "HISS": 0.75, "LC-ωPBE": 0.79, "r²SCAN": 0.57, "r²SCAN+rVV10": 0.28, "RPBE": 1.39}, "top": {"HSE06": 1.44, "HISS": 1.57, "LC-ωPBE": 1.9, "r²SCAN": 1.07, "r²SCAN+rVV10": 0.77, "RPBE": 1.75}, "end": {"HSE06": 0.19, "HISS": 0.13, "LC-ωPBE": 0.21, "r²SCAN": -0.13, "r²SCAN+rVV10": -0.42, "RPBE": 0.66}}, "eV over the neutral passivated site alone and a free H atom": {"start": {"HSE06": -0.49, "HISS": -0.45, "LC-ωPBE": -0.42, "r²SCAN": -0.61, "r²SCAN+rVV10": -0.67, "RPBE": -0.39}, "top": {"HSE06": 0.13, "HISS": 0.38, "LC-ωPBE": 0.69, "r²SCAN": -0.11, "r²SCAN+rVV10": -0.18, "RPBE": -0.03}, "end": {"HSE06": -1.11, "HISS": -1.06, "LC-ωPBE": -0.99, "r²SCAN": -1.3, "r²SCAN+rVV10": -1.37, "RPBE": -1.12}}, "reaction_energy_between_the_separated_parts_eV": {"HSE06": 1.3, "HISS": 1.2, "LC-ωPBE": 1.21, "r²SCAN": 1.17, "r²SCAN+rVV10": 0.95, "RPBE": 1.78}, "agreement_of_the_functionals": {"spread_of_the_barrier": "0.75 eV, or 121% of HSE06's barrier", "all_give_the_reaction_energy_one_sign": true}, "paths": {"HSE06": {"distance_along_it_angstrom": [0.0, 1.04, 2.14, 3.11, 4.32, 5.39, 6.44], "uncorrected_energy_eV": [0.0, 0.14, 0.05, 0.16, 0.62, -0.52, -0.62], "lengths_angstrom": {"Ge3–Cl213": [2.72, 2.78, 2.73, 2.77, 2.46, 2.17, 2.18], "Si7–Si15": [2.36, 2.36, 2.36, 2.36, 2.39, 2.62, 2.84], "Si7–H214": [3.57, 3.07, 3.15, 2.79, 1.98, 1.49, 1.47], "Cl213–H214": [1.35, 1.29, 1.32, 1.28, 1.5, 2.61, 3.03]}}, "r²SCAN": {"distance_along_it_angstrom": [0.0, 0.89, 1.82, 2.73, 3.43, 4.38, 5.15], "uncorrected_energy_eV": [0.0, 0.12, 0.17, 0.5, -0.46, -0.66, -0.7], "lengths_angstrom": {"Ge3–Cl213": [2.73, 2.77, 2.78, 2.51, 2.19, 2.18, 2.18], "Si7–Si15": [2.36, 2.36, 2.37, 2.4, 2.47, 2.73, 2.84], "Si7–H214": [3.55, 3.09, 2.62, 1.92, 1.51, 1.48, 1.47], "Cl213–H214": [1.36, 1.29, 1.3, 1.52, 2.36, 2.79, 3.04]}}}, "hydrogen's_vibrations_in_r²SCAN": {"moving_atoms_with_all_others_held": ["H214"], "harmonic_modes_per_cm": {"start": [582, 900, 1860], "top": ["842i", 574, 663], "end": [501, 875, 2229]}, "zero_point_energy_to_add_eV": {"barrier": {"H": -0.13, "D": -0.092}, "reverse_barrier": {"H": -0.147, "D": -0.104}, "reaction_energy": {"H": 0.016, "D": 0.012}}}, "rates": {"about": "Estimates as (kT/h) exp(−barrier/kT), with any zero-point term above, and with no entropy or tunnelling. They are for atoms that already lie as at that end, so the supply of a reactant isn't in them. A barrier under 0.15 eV has none, nor has a path with no top between its ends, or an end that is held or that lies over a dip. The isotope ratio is from the harmonic partition functions of the modes above. An error of 0.1 eV is a factor of 18 at 125 °C, and of 6 at 400 °C.", "forward at 125 °C": {"log10_per_second": {"HSE06": 6.7, "HISS": 4.2, "LC-ωPBE": 0.5, "r²SCAN": 8.2, "r²SCAN+rVV10": 8.4, "RPBE": 10.0}, "spread_in_decades": 9.5, "rate_over_that_with_D_for_every_moving_H": 2.9}, "forward at 400 °C": {"log10_per_second": {"HSE06": 9.5, "HISS": 8.0, "LC-ωPBE": 5.8, "r²SCAN": 10.4, "r²SCAN+rVV10": 10.5, "RPBE": 11.4}, "spread_in_decades": 5.6, "rate_over_that_with_D_for_every_moving_H": 1.9}, "reverse at 125 °C": {"log10_per_second": {"HSE06": -0.9, "HISS": -3.4, "LC-ωPBE": -6.6, "r²SCAN": -0.4, "r²SCAN+rVV10": -0.3, "RPBE": 1.0}, "spread_in_decades": 7.6, "rate_over_that_with_D_for_every_moving_H": 3.4}, "reverse at 400 °C": {"log10_per_second": {"HSE06": 5.0, "HISS": 3.5, "LC-ωPBE": 1.6, "r²SCAN": 5.3, "r²SCAN+rVV10": 5.3, "RPBE": 6.1}, "spread_in_decades": 4.5, "rate_over_that_with_D_for_every_moving_H": 2.1}}, "electrons_in_HSE06": {"gap of Si₀.₅Ge₀.₅, eV": 0.93, "start": {"iao_charges": {"Cl213": -0.22, "H214": 0.25, "Ge3": -0.09}, "hirshfeld_spins": {"Ge3": 0.49, "Ge11": 0.08, "Cl213": 0.08}, "localised orbitals over the valence edge of Si₀.₅Ge₀.₅": [{"eV": -0.19, "spin": "up", "filling": 1.0, "largest_shares": {"Ge3": 0.38, "Ge11": 0.09, "Cl213": 0.07, "Ge24": 0.06}}, {"eV": 1.1, "spin": "down", "filling": 0.0, "largest_shares": {"Ge3": 0.2, "Ge11": 0.05, "Si12": 0.04, "Ge24": 0.03}}]}, "top": {"iao_charges": {"Cl213": -0.13, "H214": 0.09, "Ge3": 0.01}, "hirshfeld_spins": {"Ge3": 0.26, "Cl213": 0.11, "H214": 0.1, "Si7": 0.06}, "localised orbitals over the valence edge of Si₀.₅Ge₀.₅": [{"eV": 0.2, "spin": "up", "filling": 1.0, "largest_shares": {"Ge3": 0.21, "H214": 0.11, "Cl213": 0.09, "Si15": 0.05}}, {"eV": 1.01, "spin": "down", "filling": 0.0, "largest_shares": {"Ge3": 0.13, "H214": 0.09, "Cl213": 0.07, "Si15": 0.06}}]}, "end": {"iao_charges": {"Cl213": -0.29, "H214": -0.08, "Ge3": 0.17}, "hirshfeld_spins": {"Si15": 0.36, "Si7": 0.1, "Ge20": 0.07}, "localised orbitals over the valence edge of Si₀.₅Ge₀.₅": [{"eV": -0.14, "spin": "up", "filling": 1.0, "largest_shares": {"Si15": 0.22, "Ge20": 0.06, "Si16": 0.05, "Si7": 0.05}}, {"eV": 0.91, "spin": "down", "filling": 0.0, "largest_shares": {"Si15": 0.24, "Si7": 0.06, "Ge20": 0.06, "Si28": 0.05}}]}}, "ends_in_HSE06": {"start": [{"atom": "Cl213", "bonds_angstrom": {"H214": 1.351}}, {"atom": "H214", "bonds_angstrom": {"Cl213": 1.351}}, {"atom": "Ge3", "bonds_angstrom": {"Si108": 2.344, "Si12": 2.391, "Ge11": 2.432}, "bond_angles_degrees": [100.6, 113.0, 115.0]}], "end": [{"atom": "Cl213", "bonds_angstrom": {"Ge3": 2.176}}, {"atom": "H214", "bonds_angstrom": {"Si7": 1.471}}, {"atom": "Ge3", "bonds_angstrom": {"Cl213": 2.176, "Si108": 2.346, "Si12": 2.401, "Ge11": 2.499}, "bond_angles_degrees": [94.5, 102.2, 108.8, 109.0, 120.2, 123.6]}]}, "near_atoms_in_HSE06_angstrom": {"start": {"H214": [-0.72, -0.37, -1.61], "Cl213": [-1.34, 0.49, -0.78], "Si7": [1.62, -0.87, 1.04], "O111": [0.58, 2.13, 0.74], "Si15": [0.9, 1.15, 2.01], "Si2": [-0.31, -2.35, 0.98], "O180": [2.35, -1.04, -0.47], "O194": [0.0, -1.17, -2.59], "O168": [-0.57, -2.76, -0.62], "Si138": [0.18, -2.72, -2.05], "Si12": [-2.17, -1.43, 2.18], "Si4": [0.04, 3.49, 0.06], "Ge3": [-3.43, 0.17, 0.93], "O210": [0.21, 1.33, -3.41], "O191": [-0.01, 3.33, -1.59], "Si125": [0.19, -0.21, -3.92], "O110": [-1.44, 3.71, 0.73], "Si118": [-0.53, 2.75, -3.03], "Si16": [3.19, -1.54, 2.62], "O177": [-2.13, 2.59, -2.92], "O149": [-1.07, -0.41, -4.89], "Si108": [-4.89, -0.74, -0.66], "O211": [-4.44, -1.73, -1.87], "O200": [-4.4, 2.38, -1.56], "O172": [5.18, 0.32, -1.36], "Ge11": [-5.0, 1.43, 2.3], "O163": [5.36, -1.62, 0.39]}, "top, those over 0.1 Å from the start": {"H214": [0.0, 0.0, 0.0], "Cl213": [-1.36, 0.48, -0.41], "Si7": [1.54, -0.84, 0.91], "O111": [0.62, 2.21, 0.8], "O168": [-0.64, -2.85, -0.6], "Ge3": [-3.44, 0.06, 0.84], "Si125": [0.16, -0.25, -3.83], "Si16": [3.13, -1.49, 2.55], "O177": [-2.13, 2.5, -2.85], "Si108": [-4.94, -0.78, -0.74], "O211": [-4.5, -1.79, -1.93]}, "end, those over 0.1 Å from the start": {"H214": [1.22, 0.45, 0.14], "Cl213": [-1.76, 0.74, -0.33], "Si7": [1.59, -0.88, 0.63], "O111": [0.44, 2.19, 1.02], "Si15": [0.8, 1.27, 2.32], "Si2": [-0.33, -2.37, 0.87], "O180": [2.47, -1.34, -0.71], "O194": [0.09, -1.26, -2.48], "O168": [-0.71, -2.91, -0.65], "Si138": [0.12, -2.82, -2.05], "Ge3": [-3.48, -0.06, 0.74], "O210": [0.24, 1.24, -3.33], "O191": [-0.04, 3.2, -1.5], "Si125": [0.21, -0.31, -3.78], "O110": [-1.5, 3.83, 0.72], "Si118": [-0.52, 2.64, -2.97], "Si16": [3.06, -1.38, 2.43], "O177": [-2.11, 2.4, -2.89], "O149": [-1.06, -0.52, -4.76], "Si108": [-5.04, -0.85, -0.83], "O211": [-4.63, -1.89, -1.99], "O172": [5.1, 0.27, -1.52], "Ge11": [-4.88, 1.43, 2.17], "O163": [5.26, -1.63, 0.31]}}, "other_routes_in_r²SCAN": ["Its top lies 0.28 eV under the given one's, and in it Ge3–Ge11 also breaks."], "run_times": ["r²SCAN relaxation in our DFT code (212 atoms): 49 s on 16 vCPUs (AMD EPYC).", "r²SCAN single point with a search for lower states in our DFT code, 6 runs (211 to 213 atoms): 142 to 364 s each on 16 vCPUs (AMD EPYC, Intel Xeon, Intel Xeon 6975P-C).", "sketches of the reaction's routes from a model of springs: 4 s on 2 vCPUs (AMD EPYC).", "searches for saddles and their ends with a learned potential, and not DFT (213 atoms): 19 s on one shared H100.", "r²SCAN single point in our DFT code, 4 runs (213 atoms): 84 to 279 s each on 16 vCPUs (AMD EPYC, AMD EPYC 9755, Intel Xeon).", "r²SCAN relaxation of a reaction's end in our DFT code, 6 runs (211 to 213 atoms): 93 to 302 s each on 16 vCPUs (AMD EPYC, AMD EPYC 9755, Intel Xeon, Intel Xeon 6975P-C).", "r²SCAN elastic band in our DFT code, 2 runs (213 atoms): 1,158 to 1,550 s each on 32 vCPUs (AMD EPYC).", "HSE06 relaxation in our DFT code (212 atoms): 384 s on 16 vCPUs (AMD EPYC).", "HSE06 single point with a search for lower states in our DFT code, 5 runs (212 to 213 atoms): 34 to 51 s each on one H100.", "HSE06 relaxation of a reaction's end in our DFT code, 2 runs (213 atoms): 470 to 647 s each on 16 vCPUs (AMD EPYC).", "HSE06 elastic band in our DFT code (213 atoms): 7,704 s on 32 vCPUs (Intel Xeon).", "HSE06 relaxation of a reaction's end in our DFT code (211 atoms): 24 s on one H200.", "HSE06 single point with a search for lower states in our DFT code (211 atoms): 31 s on one H200.", "HSE06 relaxation of a reaction's end in our DFT code (212 atoms): 15 s on one H100.", "HISS single point with a search for lower states in our DFT code, 4 runs (212 to 213 atoms): 48 to 64 s each on one H100.", "HISS single point with a search for lower states in our DFT code, 2 runs (211 to 212 atoms): 46 to 56 s each on one H200.", "RPBE single point with a search for lower states in our DFT code, 6 runs (211 to 213 atoms): 116 to 416 s each on 16 vCPUs (AMD EPYC, Intel Xeon, Intel Xeon 6975P-C).", "r²SCAN+rVV10 single point with a search for lower states in our DFT code, 6 runs (211 to 213 atoms): 106 to 287 s each on 16 vCPUs (AMD EPYC, Intel Xeon 6975P-C).", "LC-ωPBE single point with a search for lower states in our DFT code, 4 runs (212 to 213 atoms): 68 to 123 s each on one H100.", "LC-ωPBE single point with a search for lower states in our DFT code, 2 runs (211 to 212 atoms): 68 to 72 s each on one H200.", "r²SCAN displacements of hydrogen in our DFT code, 3 runs (213 atoms): 418 to 456 s each on 16 vCPUs (AMD EPYC, Intel Xeon 6975P-C)."]}